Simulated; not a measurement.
{"formula": "CuCrP2Se6", "space_group": "C2", "property": "lattice thermal conductivity", "of": {"temperature_K": 600}, "method": {"name": "the phonons' Boltzmann equation with three-phonon, four-phonon and isotope scattering but none by spins, and wave-like tunnelling between branches, on forces from r²SCAN+rVV10", "program": "The DFT code, phono3py 4.13 and FourPhonon 1.3, with our own scripts for the force constants", "known_error": "In our tests near 300 K, some in PBEsol, crystals that were too anharmonic for this method or had imaginary modes came out at 0.3 to 4 times the measured value."}, "notes": ["The crystal is taken as perfectly ordered, and any mixing of its elements on one kind of site, as in a solid solution, would usually lower the conductivity, and greatly if their masses differ widely.", "The forces are those of the ferromagnetic state that was calculated, at 0 K. Heat that the spins carry is left out, and so is their scattering of phonons. That scattering would lower the lattice's part, above all where the spins are disordered. In our test at 300 K, MnF₂, MnO and MnTe, and NiO and Fe₂O₃ with a U, came out at 0.7 to 1.4 times their measured conductivities, but Cr₂O₃ at 3.4 times.", "An element's sites are numbered in the order in which the structure lists them.", "Wavevectors q are in the reciprocal axes of the conventional cell.", "The remaining notes are on the crystal's structure and ground state.", "Without a U, the gap in r²SCAN+rVV10 of a compound with moments on an open d shell can be several times too narrow.", "r²SCAN+rVV10 can choose the wrong magnetic order, or give one to a crystal that really has none."], "caution": "Some of these results are doubtful; see the notes after them.", "values": {"conductivity_W_per_m_K": null}, "structure": {"cell": {"a": 6.205, "b": 10.751, "c": 6.946, "beta": 106.89}, "sites": [["Cu", "2a", 0, 0, 0], ["Cr", "2a", 0, 0.6597, 0], ["P", "4c", 0.0536, 0.3269, 0.1654], ["Se", "4c", 0.2347, 0.8205, 0.2441], ["Se", "4c", 0.2422, 0.502, 0.246], ["Se", "4c", 0.2383, 0.658, 0.7549]], "relaxed_in": "r²SCAN+rVV10", "starting_structure": "a calculated one from the Materials Project"}, "ground_state": {"method": "r²SCAN+rVV10", "program": "dft", "energy_above_hull_meV_per_atom": 0, "magnetic_order": "ferromagnetic", "kind_of_order_is_decided_in_this_method": false}, "notes_on_the_results": {"notes": ["The conductivity isn't settled, since at 600 K the calculated widths of its phonons are on average 54.2% of their frequencies, counting none as over 100%, and we trust this perturbation theory only up to 8%. The fitted force constants give no imaginary phonon.", "Much of the heat would pass by tunnelling between modes, which this method overestimates in a crystal of weakly bound layers, chains or molecules. The solution itself came to 0.16 W/(m K), as a mean over directions. That and the figures below may be far off, and count as no values. In our tests, crystals that were too anharmonic mostly came out at 0.4 to 0.9 times their measured conductivities, but CuI at 4 times. The force constants were fitted to the forces in 142 randomly displaced supercells, with Born charges found by perturbation theory with PBEsol+U, on the crystal as relaxed in that, with a U of 2.8 eV on Cr.", "By direction, the solution came to 0.18 W/(m K) along a, 0.18 along b and 0.13 along c, and its principal values are 0.13, 0.18 and 0.18. The lowest lies 1° from the normal to a and b. The lowest isn't settled, since much of it is tunnelling between modes, which this method overestimates across weakly bound layers or chains.", "The heat capacity is 1.82 MJ/(m³ K). In displacements as large as classical thermal motion's, the cubic forces are 25% of the harmonic ones. The strongest bonds set that figure, which says little of a loosely held atom. Over all the modes, most of which carry little heat, the phonons' widths are on average 54.2% of their frequencies. Four-phonon collisions make 61% of the scattering of those that carry the heat.", "Half of the heat is carried by phonons below 433 cm⁻¹, and nine tenths below 445, in a spectrum that reaches 490 and whose widest gap runs from 304 to 431. Half is carried by free paths of over 0.17 nm, in modes that hold 6.9% of the heat capacity. Half is carried by phonons that are faster than 0.53 km/s, and half by those that live longer than 0.44 ps. These medians follow whichever modes still carry the heat, so more scattering can raise them.", "By frequency, in steps of 50 cm⁻¹ from zero, the shares of the heat are 7, 7, 17, 12, 4, 1, 2, 0 and 50%, with 1% above 450. By branch, counted from the lowest at each wavevector, the first 6 carry 4, 1, 1, 1, 1 and 3%, and the other 24 together 89%.", "These are the 8 modes with the largest shares of the heat on this mesh of 990 wavevectors, each with its number of equivalent wavevectors, its frequency, speed and lifetime, and their joint share: branch 1 at q = (1/11, 0, 0), ×2, 7 cm⁻¹, 1.7 km/s, 0.69 ps, 1.0%; branch 1 at q = (1/11, 0, −1/9), ×2, 12 cm⁻¹, 2.2 km/s, 0.30 ps, 0.8%; branch 1 at q = (1/11, 1/5, 0), ×4, 11 cm⁻¹, 1.5 km/s, 0.24 ps, 0.6%; branch 2 at q = (1/11, 0, 0), ×2, 13 cm⁻¹, 2.5 km/s, 0.16 ps, 0.5%; branch 1 at q = (0, 0, 1/9), ×2, 6 cm⁻¹, 1.2 km/s, 0.52 ps, 0.4%; branch 29 at q = (0, 2/5, 4/9), ×4, 438 cm⁻¹, 0.66 km/s, 0.99 ps, 0.3%; branch 29 at q = (1/11, 2/5, −4/9), ×4, 439 cm⁻¹, 0.68 km/s, 0.92 ps, 0.3%; branch 3 at q = (0, 0, 1/9), ×2, 15 cm⁻¹, 2.5 km/s, 0.08 ps, 0.3%. The modes nearest Γ also stand for the longer waves that the mesh misses, so their shares, and those of the lowest frequencies, depend on the mesh. The four-phonon rates are sampled at random, so the lifetime and share of a mode that is scattered mostly that way can be far off.", "It would be 21% higher without four-phonon scattering, the same with one isotope of each element, and the same by relaxation times. Tunnelling between modes gives 92% of it, or 0.15 W/(m K), which is left out of the shares of the heat above. In grains of 100 nm, whose walls scatter every phonon, it is 0.16 W/(m K), or 100% as much. That includes 0.15 W/(m K) of tunnelling, which was calculated again with the walls' scattering added to the modes' widths. Of the heat in those grains, tunnelling aside, half is carried below 433 cm⁻¹ and nine tenths below 445, and the lowest three branches carry 6%. Tunnelling isn't calculated again for the mean values without four-phonon scattering and with one isotope of each element, but is held at 0.15 W/(m K).", "By the fitted force constants, the lowest optical mode at Γ is 28 cm⁻¹, moving the atoms mostly along a, with 80% of its kinetic energy on Cu and 16% on Se; and the lowest mode of the waves that double the cell, at q = (0, 0, 1/2), is 19 cm⁻¹, moving the atoms mostly along a, with 54% of its kinetic energy on Se (20% on Se2 and 18% on Se3) and 34% on Cu. Under 40 cm⁻¹ the fit can be off by tens of cm⁻¹, and can hide a weak instability. A mode can be low because its atoms are heavy, so these shares needn't show which atom is held most loosely.", "At 600 K its phonons are strongly damped. Heat then also shifts their frequencies, which is left out, and can change the value by a third or more.", "A separate calculation of its harmonic spectrum, by frozen waves, found no imaginary mode at its own wavevectors.", "The remaining notes are on the crystal's structure and ground state.", "The magnetic order is undecided, since the lowest states are too close to rank with confidence.", "The gap depends on the order: in r²SCAN+rVV10 and on the same k-points, another state, with opposed spins and no net moment, has a gap that is 0.18 eV wider."]}, "run_times": {"this_property": ["Drawing of randomly displaced supercells: 2 s on 4 vCPUs (AMD EPYC).", "r²SCAN+rVV10 single point, 146 runs (spin-polarised): from 13 s (40 atoms, 2×2×2 k-mesh) to 82 s (50 atoms, 18 k-points) on 16 vCPUs (AMD EPYC), summing to 69 min.", "PBEsol+U single point, 13 runs (10 atoms, spin-polarised): from 9 s (3×3×3 k-mesh, light settings) to 46 s (192 k-points) on 4 vCPUs (AMD EPYC), summing to 4.3 min.", "PBEsol+U search for the lowest filling of the orbitals, 2 runs (10 atoms, 18 k-points, spin-polarised, light settings): 12 to 14 s each on 4 vCPUs (AMD EPYC).", "PBEsol+U relaxation, 2 runs (10 atoms, spin-polarised): 19 s (180 k-points, 2 steps) and 28 s (100 k-points, 8 steps) on 16 vCPUs (AMD EPYC).", "PBEsol+U single point with band energies, 3 runs (10 atoms, 180 k-points, spin-polarised): from 23 s (bands at 61 k-points) to 49 s (bands at 199 k-points) on 16 vCPUs (AMD EPYC), summing to 1.7 min.", "PBEsol+U DFPT permittivity and Born charges with their ground state (10 atoms, 180 k-points, further k-points of its own for the field's response, spin-polarised): 4.2 min on 16 vCPUs (AMD EPYC).", "phono3py and FourPhonon, phonon Boltzmann transport with three-phonon scattering and randomly sampled four-phonon processes, after a fit of force constants to given forces (10 atoms, 990 three-phonon q-points): 5.0 min on 16 vCPUs (AMD EPYC).", "Together these used 22 vCPU-hours."]}}